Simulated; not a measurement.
{"formula": "CsTbSnI6", "space_group": "P312", "property": "relaxed structure and formation energy", "method": {"name": "r²SCAN+rVV10", "program": "our DFT code"}, "notes": ["A learned potential took the relaxation's first steps, and DFT finished it. No distortion of lower symmetry was looked for, except any that an order of spins or orbitals brings, so the crystal may be unstable against one.", "The values with spin–orbit coupling rest on a further run, with no atom moved. All the others leave it out. In our tests on six compounds, our DFT code and VASP differed by 0.01 eV per atom on average in the coupling's effect on the formation energy.", "The hull is built from a list of measured and predicted phases of these elements, in the same method. Most of those were relaxed by a learned potential and then loosely by DFT, which in a few left the potential's cell as it was.", "Our list of phases has no other structure of this formula, so none was compared.", "Tb is calculated as trivalent, with its 4f electrons held in the core, so their moment and levels are left out. Its PAW file is pslibrary's, regenerated with an added f projector that was set by agreement with VASP.", "Holding 4f in the core leaves false steps in formation energy from one lanthanide to the next. The energy above the hull mostly cancels these steps. A frozen 4f shell overstates the lanthanides' contraction. In our r²SCAN tests against measured cells, insulators' volumes were typically 2% too large with Pr or Nd and 1 to 2% too small with Dy to Tm, against 0.5% too large with Y, La or Lu.", "The gap in r²SCAN+rVV10 is usually too narrow, but the 4f levels that are left out, above all Pr's and Tb's, can really lie inside a wide gap, and make the real one narrower still.", "With spin–orbit coupling a gap in r²SCAN+rVV10 is usually too narrow, so it needn't be nearer the real one than the gap without.", "Its values with spin–orbit coupling are our DFT code's without it, plus the changes that VASP finds in r²SCAN, since our DFT code can't add it with our PAW files that hold 4f electrons in the core."], "values": {"formation_energy_eV_per_atom": -1.272, "energy_above_hull_meV_per_atom": 44, "band_gap_eV": 2.97, "gap_is_direct": true, "least_direct_gap_eV": 2.97, "density_g_per_cm3": 4.38, "volume_Å3_per_atom": 49.31, "magnetic_order_without_4f_moments": "none", "formation_energy_with_spin_orbit_eV_per_atom": -1.251, "band_gap_with_spin_orbit_eV": 2.73, "least_direct_gap_with_spin_orbit_eV": 2.73, "dimensions_of_bonding": 3, "is_polar": false, "nearest_neighbours_Å": {"Tb–I": 3.04, "Sn–I": 3.16, "Cs–I": 3.75}, "neighbours": {"Cs": "6 I at 3.75 Å [CsI₆ octahedron]", "Tb": "6 I at 3.04 Å [TbI₆ octahedron, angles 84 to 100°]", "Sn": "6 I at 3.16 Å [SnI₆ octahedron, angles 80 to 100°]", "I": "1 Tb at 3.04 Å, 1 Sn at 3.16 Å and 1 Cs at 3.75 Å"}, "lowest_mixture_of_other_formulas": [{"formula": "CsSnI3", "space_group": "Pnma", "share_of_atoms": 0.556, "formation_energy_eV_per_atom": -1.071, "structure_is_from": "the Materials Project"}, {"formula": "TbI3", "space_group": "R-3", "share_of_atoms": 0.444, "formation_energy_eV_per_atom": -1.622, "structure_is_by_analogy": true}], "energy_above_that_mixture_meV_per_atom": 44}, "structure": {"cell": {"a": 8.079, "c": 7.852}, "sites": [["Cs", "1a", 0, 0, 0], ["Tb", "1d", "1/3", "2/3", 0.5], ["Sn", "1f", "2/3", "1/3", 0.5], ["I", "6l", 0.0115, 0.3885, 0.2697]], "relaxed_in": "r²SCAN+rVV10", "before_relaxation": {"source": "a calculated one from the Alexandria database", "space_group": "P312", "cell": {"a": 8.141, "c": 8.523}, "sites": [["Cs", "1a", 0, 0, 0], ["Tb", "1d", "1/3", "2/3", 0.5], ["Sn", "1f", "2/3", "1/3", 0.5], ["I", "6l", 0.0133, 0.3803, 0.2896]]}}, "notes_on_the_results": {"notes": ["Through its 6 I, Tb shares edges with 3 Sn. Through its 6 I, Sn shares edges with 3 Tb. That count leaves out Cs.", "The formation energy is relative to bcc Cs, hcp Tb (taken without spin, though weak 5d moments would lower that metal by about 20 meV per atom in r²SCAN with 4f frozen), grey Sn and solid I₂.", "No moments survive from a start with parallel spins.", "The band gap is direct, at a point near k = (0.66, −0.32, 0.3). Here k is in the reciprocal axes of the conventional cell.", "In VASP's r²SCAN, the gap with spin–orbit coupling is 2.76 eV, against 3.01 eV without it. Its band edges weren't searched for again with spin–orbit coupling, so its gap with that may be too wide."], "on_the_method": {"known_error": "On compounds with a large volume per atom in our tests, it missed measured formation enthalpies by 0.06 eV per atom and volumes by 1.7% on average. Its competing phases and elements may have used any of our builds. Put on one zero, their energies agreed within 0.13 meV per atom in nine of ten, but about one magnetic run in fifty ended in another state."}}, "run_times": {"relaxation_and_ground_state": ["The learned potential PET-OMat, first guess at the structure, which DFT may not use (9 atoms): 8 s on 4 vCPUs (Intel Xeon).", "Our DFT code, r²SCAN+rVV10 single point (9 atoms, 3×3×3 k-mesh, spin-polarised): 22 s on 4 vCPUs (Intel Xeon).", "Our DFT code, r²SCAN+rVV10 relaxation, 2 runs (9 atoms, 3×3×3 k-mesh): 19 s (2 steps) and 60 s (8 steps) on 4 vCPUs (Intel Xeon).", "Our DFT code, r²SCAN+rVV10 relaxation (9 atoms, 5×5×5 k-mesh, 2 steps): 13 s on 16 vCPUs (Intel Xeon).", "Our DFT code, r²SCAN+rVV10 single point with band energies, 2 runs (9 atoms, 3×3×3 k-mesh): 7 s (bands at 40 k-points) and 22 s (bands at 63 k-points) on 16 vCPUs.", "Our DFT code, r²SCAN+rVV10 single point with band energies (9 atoms, 3×3×3 k-mesh, bands at 14 k-points): 21 s on 4 vCPUs (Intel Xeon)."]}}